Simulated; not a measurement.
{"formula": "Sr3Ge2N2", "space_group": "P2_1/m", "property": "Seebeck coefficient against doping and temperature", "of": {"carriers": "electrons"}, "method": {"name": "Boltzmann equation at a constant relaxation time, on HSE06's bands with spin–orbit coupling, as our own script fitted them to its levels and r²SCAN's", "program": "The DFT code and BoltzTraP2 26.3.1", "known_error": "In our tests on five undoped semimetals at 300 K, it had the wrong sign in two, and missed the measured coefficients by 8 to 79 μV/K, while it gave another, Fe₂VAl, a false gap of about 1 eV. In later tests with the DFT code on ScAs and WSi₂, whose bands overlap by over 1 eV, it had the right signs, and missed their small coefficients by up to 7 μV/K. Our only test on a doped crystal whose bands overlap by over 0.1 eV in r²SCAN was Cu₃SbSe₄, which is really a semiconductor, and there it missed measured coefficients by up to 370 μV/K. Our checks add no k-points between the lines that a note describes, so a value can occasionally be off by several times what they show, above all where many bands cross near an edge, as in a supercell."}, "notes": ["Each mass is that of one parabolic band with as many electrons and the same conductivity or Seebeck coefficient. Those are of the electrons alone, and count the undoped crystal's own among them. The Seebeck mass is null where no such band was found.", "While one sign of carrier conducts, the coefficient depends on how the relaxation time changes with energy, and not on its length. The second set of values has scattering in proportion to the density of states, which in doped crystals missed measurements by more, nearly always falling short, and sometimes had the wrong sign. Among undoped semimetals it had the measured sign in CoSi, NbP, NbAs, TaAs and ScAs, but on r²SCAN's bands not in Fe₂VAl.", "Doping only moves the Fermi level in the static crystal's bands, which is crude at 10²¹ per cm³. Phonon drag and polarons are left out, and whether the crystal can be so doped or so heated isn't calculated."], "caution": "Some of these results are doubtful; see the notes after them.", "structure": {"cell": {"a": 9.041, "b": 3.884, "c": 9.636, "beta": 112.44}, "sites": [["Sr", "2e", 0.0197, 0.25, 0.1702], ["Sr", "2e", 0.6194, 0.25, 0.8537], ["Sr", "2e", 0.8169, 0.25, 0.4433], ["Ge", "2e", 0.2568, 0.25, 0.8482], ["Ge", "2e", 0.4158, 0.25, 0.4437], ["N", "2e", 0.0694, 0.25, 0.6741], ["N", "2e", 0.1842, 0.25, 0.0067]], "relaxed_in": "r²SCAN", "starting_structure": "a measured one from the Crystallography Open Database"}, "values": {"net_doping_per_cm3": [1e+18, 1e+19, 1e+20, 1e+21], "seebeck_coefficient_microvolt_per_K": {"300 K": [-3, -3, -3, -2], "600 K": [-6, -6, -6, -3], "900 K": [-9, -9, -8, -5]}, "seebeck_coefficient_with_scattering_by_density_of_states_microvolt_per_K": {"300 K": [-6, -6, -6, -4], "600 K": [-12, -12, -11, -7], "900 K": [-18, -18, -17, -9]}, "seebeck_coefficient_by_axis_microvolt_per_K": {"best conducting": {"300 K": [-3, -3, -3, -2], "600 K": [-6, -6, -6, -4], "900 K": [-9, -9, -9, -5]}, "second": {"300 K": [null, null, null, null], "600 K": [null, null, null, null], "900 K": [null, null, null, null]}, "third": {"300 K": [null, null, null, null], "600 K": [null, null, null, null], "900 K": [null, null, null, null]}}, "conductivity_over_relaxation_time_1e18_per_ohm_m_s": {"300 K": [130, 130, 130, 130], "600 K": [130, 130, 130, 130], "900 K": [120, 120, 130, 130]}, "conductivity_over_relaxation_time_by_axis_1e18_per_ohm_m_s": {"best conducting": {"300 K": [360, 360, 360, 380], "600 K": [360, 360, 360, 380], "900 K": [360, 360, 360, 380]}, "second": {"300 K": [null, null, null, null], "600 K": [null, null, null, null], "900 K": [null, null, null, null]}, "third": {"300 K": [null, null, null, null], "600 K": [null, null, null, null], "900 K": [null, null, null, null]}}, "undoped_seebeck_coefficient_microvolt_per_K": {"300 K": -3, "600 K": -6, "900 K": -9}, "undoped_seebeck_coefficient_with_scattering_by_density_of_states_microvolt_per_K": {"300 K": -6, "600 K": -12, "900 K": -18}, "undoped_seebeck_coefficient_by_axis_microvolt_per_K": {"best conducting": {"300 K": -3, "600 K": -6, "900 K": -9}, "second": {"300 K": null, "600 K": null, "900 K": null}, "third": {"300 K": null, "600 K": null, "900 K": null}}, "undoped_conductivity_over_relaxation_time_1e18_per_ohm_m_s": {"300 K": 130, "600 K": 130, "900 K": 120}, "undoped_conductivity_over_relaxation_time_by_axis_1e18_per_ohm_m_s": {"best conducting": {"300 K": 360, "600 K": 360, "900 K": 360}, "second": {"300 K": null, "600 K": null, "900 K": null}, "third": {"300 K": null, "600 K": null, "900 K": null}}, "undoped_carriers_of_each_sign_per_cm3": {"300 K": 3.6e+21, "600 K": 3.6e+21, "900 K": 3.6e+21}, "fermi_level_above_the_conduction_band_bottom_eV": {"300 K": [0.62, 0.62, 0.64, 0.8], "600 K": [0.62, 0.62, 0.64, 0.8], "900 K": [0.62, 0.62, 0.64, 0.8]}, "conductivity_mass_in_electron_masses": {"300 K": [1.2, 1.2, 1.3, 1.4], "600 K": [1.2, 1.2, 1.3, 1.4], "900 K": [1.2, 1.2, 1.3, 1.4]}, "seebeck_mass_in_electron_masses": {"300 K": [null, null, null, null], "600 K": [0.29, 0.29, 0.29, 0.26], "900 K": [0.31, 0.31, 0.3, null]}, "highest_power_factor_over_relaxation_time_1e10_W_per_m_K2_s": {"300 K": 0.11, "600 K": 0.42, "900 K": 0.98}, "doping_at_that_power_factor_per_cm3": {"300 K": 1e+17, "600 K": 1e+17, "900 K": 1e+17}, "seebeck_coefficient_at_that_power_factor_microvolt_per_K": {"300 K": -3, "600 K": -6, "900 K": -9}, "overlap_of_these_bands_eV": 1.85}, "ground_state": {"method": "r²SCAN", "program": "dft", "energy_above_hull_meV_per_atom": 0, "magnetic_order": "none"}, "notes_on_the_results": {"notes": ["The bands are r²SCAN's, corrected by a fit to HSE06's own levels at 50 k-points. Near the edges the fit misses a point that is left out of it by about 5 meV, on average.", "The bands have an overlap of 1.85 eV. A narrow gap or an overlap can change much with the method, and these results with it. HSE06 was made self-consistent on a thin k-mesh, which can widen a narrow gap by about 0.05 eV.", "Within 0.3 eV of their bottom, the conduction bands have minima at a point near k = (0.5, 0.47, 0) (2 valleys) and at a point near k = (0.31, 0.5, 0.21) (2 valleys, 0.04 eV higher). Here k is in the reciprocal axes of the conventional cell. Valleys with a barrier of under 15 meV between them count as one. Where two bands cross, the interpolation can make the crossing look like a valley.", "The sums count the calculated bands' states within 1.2 eV of the band edges, with BoltzTraP2's limit on the Fermi function's argument (fd._FD_XMAX) set to 60. For the second set, our script finds the mean squared velocity at each energy in bins of 0.005 meV, on up to eight randomly shifted k-meshes.", "BoltzTraP2 interpolated the bands from 4,645 k-points that symmetry leaves distinct, and misses further points in and around the overlap by about 1 meV. The crystal's lattice planes lie up to 8.9 Å apart, so each k-point near a band edge was put on a line of 16 across the zone, at right angles to those planes. As a check, the sums were repeated with lines of half as many, and with a Fourier series that is smoother from one line to the next, and on a coarser mesh of the interpolated bands, each time with other random shifts. That changes the given tables of Seebeck coefficients and conductivities by 5% or less, with a coefficient's size taken as at least 86 μV/K and at most 500. Any that it changes by over 5%, or doesn't give, is null, as is an axis's coefficient wherever its conductivity is. So is any mass or power factor that rests on one, or itself changes by over 10%, or whose best doping isn't settled. The values along an axis are null wherever it conducts under 2% as well as the best, since the fit's errors of a few meV can exceed the bands' own dispersion along it.", "If the real crystal has a gap, even HSE06 may leave it too narrow or closed, since the structure was relaxed without one, which can move the bonds that set it.", "The undoped crystal's own electrons and holes change the coefficient by 10 μV/K or more up to 10²¹ per cm³ at 300 K, up to 10²¹ at 600 K and up to 10²¹ at 900 K, and the second set's often at heavier doping and lower temperature too. Those values hang on the overlap, and on giving electrons and holes the same relaxation time.", "The undoped values hang on the overlap, and the coefficient above all on the assumption that electrons and holes have the same relaxation time.", "The values without an axis are for grains of all orientations side by side. In so low a symmetry the axes are the conductivity's principal ones, which are found anew at each doping and temperature. It can conduct under 5% as well along the second and along the third as it does at best, so the coefficient there is of little use, and a few carriers of the other sign can set it.", "The highest power factor is sought among the dopings of 10¹⁷ to 10²¹ per cm³ that give the coefficient the carriers' own sign, and leave the Fermi level within 0.5 eV of the overlap. At 300, 600 and 900 K it is still rising at one of those limits. At 300, 600 and 900 K its coefficient is under 100 μV/K in size, so the carriers' own conduction of heat would leave a poor thermoelectric."]}, "run_times": {"this_property": ["r²SCAN+SOC single point with band energies, 49 runs (14 atoms, 168 k-points): from 30 s (bands at 8 k-points) to 8.0 min (bands at 107 k-points) on 16 vCPUs, summing to 1.9 h.", "Gaussian-process model of a hybrid's correction to the bands, 4 runs: 2 s each on 4 vCPUs (AMD EPYC), summing to 8 s.", "HSE06+SOC single point with band energies, 4 runs (14 atoms, 18 k-points, light settings): from 8.2 min (bands at 9 k-points) to 11 min (bands at 12 k-points) on 32 vCPUs (AMD EPYC), summing to 39 min.", "BoltzTraP2, band interpolation and Boltzmann transport, 2 runs (14 atoms, 14 bands, 4,645 irreducible k-points): 5.0 to 5.3 min each on 16 vCPUs (AMD EPYC).", "BoltzTraP2, band interpolation and Boltzmann transport, 2 runs (14 atoms, 14 bands): 1.8 min (2,329 irreducible k-points) and 2.2 min (4,645 irreducible k-points) on 4 vCPUs.", "BoltzTraP2, band interpolation and search for valleys (14 atoms, 14 bands, 785 irreducible k-points): 27 s on 4 vCPUs (Intel Xeon).", "Together these used 53 vCPU-hours."]}}